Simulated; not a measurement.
{"formula": "AgFeCl5", "space_group": "C2/c", "property": "altermagnetism and spin splitting", "method": {"name": "r²SCAN+U+rVV10 (U = 2.5 eV on Fe)", "program": "dft", "known_error": "Its classing of a given order agreed with a second analysis for all 137 antiferromagnets in our tests, so it is as sure as the calculated order and structure."}, "notes": ["These values belong to the calculated collinear order, which may well not be the real one, and another order would have others.", "The remaining notes are on the crystal's structure and ground state.", "In our tests on five chlorides and bromides, the gap in r²SCAN with a U was up to 1.5 eV too narrow.", "r²SCAN+U+rVV10 can choose the wrong magnetic order, or give one to a crystal that really has none."], "caution": "The crystal's structure or ground state is in some doubt; see the notes after the results.", "values": {"is_altermagnet": false, "largest_spin_moment_within_a_sphere_μB": 3.85, "best_other_order_less_best_altermagnet_meV_per_magnetic_atom": -28}, "structure": {"cell": {"a": 9.305, "b": 9.638, "c": 9.409, "beta": 119.38}, "sites": [["Ag", "4a", 0, 0, 0], ["Fe", "4e", 0, 0.4175, 0.25], ["Cl", "4e", 0, 0.9345, 0.25], ["Cl", "8f", 0.0317, 0.2956, 0.458], ["Cl", "8f", 0.2082, 0.4284, 0.8437]], "relaxed_in": "r²SCAN+U+rVV10 (U = 2.5 eV on Fe)", "starting_structure": "a calculated one from the Alexandria database"}, "ground_state": {"method": "r²SCAN+U+rVV10", "program": "dft", "energy_above_hull_meV_per_atom": 66, "magnetic_order": "antiferromagnetic"}, "notes_on_the_results": {"notes": ["In the calculated order, spins are opposed in all of the Fe–Fe pairs at 4.97 Å and in half at 5.72 Å. The real crystal's pattern can be another.", "It isn't an altermagnet, since a translation takes one spin's atoms to the other's, which makes the two spins' bands the same at every k-point. Of the orders that were searched, the best altermagnet lies 28 meV per Fe higher. That compares the best order of each sort on the structure and k-points of the search's rougher runs, and so leaves out what each gains by relaxing.", "The remaining notes are on the crystal's structure and ground state.", "The crystal's relaxation moved far from the starting structure."]}}